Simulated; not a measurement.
{"formula": "BaSrF4", "space_group": "I4_1/amd", "property": "spin–orbit splittings at the band edges", "method": {"name": "r²SCAN with spin–orbit coupling", "program": "dft", "known_error": "In our tests on 11 semiconductors with no atom heavier than tellurium, r²SCAN's split-off energies were typically 5% under the measured ones (in Carrier and Wei, arXiv:cond-mat/0403409), while its gaps are usually too narrow, and its spin splittings have had only one test against measurement (Sakano et al., arXiv:1205.3005)."}, "notes": ["The bands, and so the gap, were made self-consistent with spin–orbit coupling, with no atom moved.", "The crystal has an inversion, which with time reversal keeps every level twofold, so no band's spins are split.", "Coordinates of k are in the reciprocal axes of the conventional cell.", "The remaining notes are on the crystal's structure and ground state.", "The gap of a halide in r²SCAN is typically 25 to 35% too narrow, by our tests."], "values": {"r²SCAN_gap_without_the_coupling_eV": 7.39, "r²SCAN_gap_with_the_coupling_eV": 7.38, "valence_top_at": "zone-boundary point k = (0.5, 0, 0.5)", "conduction_bottom_at": "Γ", "valence_spin_splitting_meV": 0, "valence_spin_splitting_coefficient_α_eV_Å": 0, "conduction_spin_splitting_meV": 0, "conduction_spin_splitting_coefficient_α_eV_Å": 0}, "structure": {"origin_choice": 2, "cell": {"a": 6.012, "c": 11.922}, "sites": [["Ba", "4a", 0, 0.75, 0.125], ["Sr", "4b", 0, 0.25, 0.375], ["F", "16f", 0.2665, 0, 0]], "relaxed_in": "r²SCAN", "starting_structure": "a calculated one from the Alexandria database"}, "ground_state": {"method": "r²SCAN", "program": "dft", "energy_above_hull_meV_per_atom": 14, "magnetic_order": "none"}, "notes_on_the_results": {"notes": ["Without the coupling, neither edge is a threefold level that lies clear of the other bands, so no split-off energy is given."]}, "run_times": {"this_property": ["r²SCAN+SOC single point with band energies (12 atoms, 75 k-points, with a search for the band edges over many further k-points): 12 s on 16 vCPUs (AMD EPYC)."]}}